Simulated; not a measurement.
{"formula": "MnS", "space_group": "P4/nmm", "property": "relaxed structure and ground state", "method": {"name": "PBEsol", "program": "dft", "in_general": "The crystal is relaxed with density functional theory in a plane-wave PAW code, using PBEsol, a GGA functional, with spin. DFT starts from a learned potential's guess (PET-MAD or PET-OMat) where that lies near the starting structure, and from the starting structure too where the guess goes far. A few collinear magnetic orders are tried wherever a moment survives, and the relaxation keeps the starting symmetry unless such an order lowers it. All this is at 0 K, for perfectly ordered crystals, without zero-point energy, spin–orbit coupling, a Hubbard U or long-range dispersion forces.", "caveats": ["The ground state's runs didn't search the filling of the open d or f shell, so a state of lower energy, perhaps with a gap, may have been missed."]}, "structure": {"origin_choice": 2, "cell": {"a": 3.265, "c": 5.86}, "sites": [["Mn", "2c", 0.25, 0.25, 0.1335], ["S", "2c", 0.25, 0.25, 0.7508]], "relaxed_in": "PBEsol", "starting_structure": "a measured one from the Crystallography Open Database", "before_relaxation": {"space_group": "Fm-3m", "cell": {"a": 5.224}, "sites": [["Mn", "4a", 0, 0, 0], ["S", "4b", 0.5, 0.5, 0.5]]}}, "values": {"volume_Å3_per_atom": 15.61, "density_g_per_cm3": 4.63, "formation_energy_eV_per_atom": -0.51, "band_gap_eV": 0.0, "magnetic_order": "antiferromagnetic", "net_spin_moment_μB_per_formula_unit": 0.0, "largest_atomic_spin_moment_μB": 2.98}, "measured": ["The calculation began from the structure of COD 9008675 (Wyckoff, Crystal Structures, volume 1, 1963)."], "notes_on_the_results": {"notes": ["Relaxed MnS: space group P4/nmm, 4 atoms in the primitive cell, 15.61 Å³ per atom, 4.63 g/cm³", "The crystal began in space group Fm-3m with 2 atoms in the primitive cell, and lost some of that symmetry.", "Neighbours: Mn has 5 S (1 at 2.24 and 4 at 2.41 Å) and 4 Mn at 2.79 Å [MnS₅ square pyramid]. S has 5 Mn (1 at 2.24 and 4 at 2.41 Å).", "The strongest bonds, judged by their lengths, form layers, and the shortest contact between those is Mn–S at 3.62 Å.", "DFT ends in this structure both from the starting structure and from a learned potential's guess.", "Formation energy: −0.510 eV per atom, from α-Mn (space group I-43m, taken as ferrimagnetic, unlike the real metal) and orthorhombic S₈ (space group Fddd).", "Magnetism: antiferromagnetic, with no net moment. Spins are opposed in all of the Mn–Mn pairs at 2.79 Å and in none at 3.26 Å. The spins form (001) layers 1.6 to 4.3 Å apart, two up and two down. In the usual cubic axes of the undistorted crystal, they are (100) layers. The pairs that S bridges at over 140° are Mn–S–Mn at 4.62 Å (147°), all parallel. The moments within atomic spheres, whose radii are about 0.4 of each atom's shortest bond and so grow with it, are Mn ±2.98 μB.", "This is the lowest state found from nine collinear starts. On one structure from earlier in the search, far from the final one, rougher runs with fewer k-points give the states these energies in meV per Mn, by the share of Mn–Mn pairs that are opposed: half at 3.58 Å and all at 5.07 Å (4.0 μB on Mn), −98; this order (1/3 at 3.58 Å and 1/3 at 5.07 Å), −26; 2/3 at 3.58 Å and none at 5.07 Å (4.0 μB on Mn), −7.5; parallel (3.9 μB on Mn), 0. With each relaxed and with the full k-points, this state lies 200 meV per Mn below parallel spins. The order that is lowest in the list ends 125 meV per Mn above this one.", "This order ends lower than in the list, after a relaxation that strains the crystal by up to 14.6% and shifts atoms by up to 0.59 Å.", "A start with parallel spins that is relaxed from this order's structure ends 126 meV per Mn above it. So the larger difference holds a change of structure, and isn't counted as a coupling of the spins.", "Band gap (PBEsol): none, so it is a metal. The density of states at the Fermi level, averaged over about 0.1 eV, is 0.37 per eV per atom."]}, "run_times": {"this_calculation": ["PBEsol single point, 14 runs (spin-polarised): from 1 s (2 atoms, 7×7×7 k-mesh) to 8 s (4 atoms, 864 k-points, light settings) on 4 vCPUs, summing to 54 s.", "PBEsol relaxation, 7 runs (spin-polarised): from 6 s (2 atoms, 1,024 k-points, 6 steps) to 1.9 min (8 atoms, 324 k-points, 16 steps) on 4 vCPUs, summing to 4.6 min.", "PBEsol relaxation, 2 runs (8 atoms, 726 k-points, spin-polarised): 25 s (7 steps) and 42 s (6 steps) on 16 vCPUs.", "PBEsol single point with band energies (8 atoms, 726 k-points, bands at 164 k-points, spin-polarised): 8 s on 16 vCPUs (AMD EPYC).", "Together these used 42 vCPU-minutes."]}}